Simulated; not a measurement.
{"formula": "KLi4Ag3F12", "space_group": "Im-3", "property": "Bader charges", "method": {"name": "r²SCAN, with Bader's analysis of the density", "program": "our DFT code", "known_error": "In our tests on over 100 crystals, our DFT code's and VASP's mean charges of an element differed by 0.01 e in the median, and by about 0.3 e at most, in perchlorates, where our DFT code's match a calculation with all the electrons."}, "notes": ["A Bader charge is not an oxidation state: in a salt it's usually smaller, and in an alloy it also counts how the atoms share the space.", "Our own script averages the atoms' charges, and gives any maximum of the density on a bond between two like atoms of a non-metal or metalloid to those atoms.", "Electrons between the atoms, as in an electride, count as an atom's unless the density has a maximum there.", "The remaining notes are on the crystal's structure and ground state.", "Without a U, r²SCAN can turn an insulating oxide or halide with moments into a metal.", "r²SCAN can give a metal moments that are too large, or that the real one lacks, and can choose the wrong order."], "caution": "The crystal's structure or ground state is in some doubt; see the notes after the results.", "values": {"mean_charges_e": {"K": 0.89, "Li": 0.92, "Ag": 1.33, "F": -0.71}, "mean_basin_volumes_Å3": {"K": 16.0, "Li": 2.9, "Ag": 14.3, "F": 12.8}}, "structure": {"cell": {"a": 7.651}, "sites": [["K", "2a", 0, 0, 0], ["Li", "8c", 0.25, 0.25, 0.25], ["Ag", "6b", 0, 0.5, 0.5], ["F", "24g", 0, 0.186, 0.3081]], "relaxed_in": "r²SCAN", "starting_structure": "a calculated one from the Alexandria database"}, "ground_state": {"method": "r²SCAN", "program": "our DFT code", "energy_above_hull_meV_per_atom": 0, "magnetic_order": "ferromagnetic", "kind_of_order_is_decided_in_this_method": false}, "notes_on_the_results": {"notes": ["The remaining notes are on the crystal's structure and ground state.", "The magnetic order is undecided, since the lowest states are too close to rank with confidence.", "The ground state's Fermi level lies less than 0.1 eV above a gap of about 1.0 eV, with 2 electrons between them for every 20 atoms, and less than 0.1 eV below a gap of about 0.9 eV, with 1 hole between them for every 20 atoms."]}, "run_times": {"this_property": ["Our DFT code, r²SCAN single point with Bader charges (20 atoms, 8×8×8 k-mesh, spin-polarised): 43 s on 16 vCPUs (Intel Xeon)."]}}